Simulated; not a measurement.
{"formula": "Tm(SeO3)Cl", "space_group": "Pnma", "property": "band gap", "method": {"name": "HSE06, without phonons or spin–orbit coupling", "program": "our DFT code"}, "notes": ["HSE06's band edges were sought on its k-mesh, at points where the ground state's bands lie at or near their edges, and where its own levels pointed to a narrower gap. So a place that symmetry doesn't fix is usually taken from those bands, and is only rough.", "Real 4f levels can lie within the gap, and absorb light below it.", "Coordinates of k are in the reciprocal axes of the conventional cell.", "The remaining notes are on the crystal's structure and ground state.", "Tm is calculated as trivalent, with its 4f electrons held in the core, so their moment and levels are left out. Its PAW file is pslibrary's, regenerated with an added f projector that was set by agreement with VASP.", "Tm's empty 4f level may really lie below the conduction band, and narrow the gap."], "values": {"band_gap_eV": 6.01, "gap_type": "indirect", "valence_top_at": "zone-boundary point k = (0.5, 0, 0)", "conduction_bottom_at": "near k = (0, 0.3, 0.25)", "least_direct_gap_eV": 6.09, "least_direct_gap_at": "near k = (0.41, 0.3, 0.04)"}, "structure": {"cell": {"a": 7.228, "b": 6.831, "c": 8.676}, "sites": [["Tm", "4c", 0.1002, 0.25, 0.0386], ["Se", "4c", 0.2103, 0.25, 0.6335], ["Cl", "4c", 0.4317, 0.25, 0.1861], ["O", "4c", 0.2496, 0.25, 0.8234], ["O", "8d", 0.1391, 0.5715, 0.0694]], "relaxed_in": "r²SCAN", "starting_structure": "a calculated one from the Materials Project"}, "ground_state": {"method": "r²SCAN", "program": "our DFT code", "energy_above_hull_meV_per_atom": 0, "band_gap_eV": 4.98, "magnetic_order_without_4f_moments": "none"}, "notes_on_the_results": {"on_the_method": {"known_error": "In our tests on 19 crystals other than halides to which it gave over 6 eV, HSE06 missed the measured gap, mostly an edge of absorption, by 0.65 eV on average, and was usually too narrow."}}, "run_times": {"this_property": ["Our DFT code, HSE06 single point with band energies (24 atoms, 3×3×3 k-mesh, bands at 9 k-points): 5.6 min on 16 vCPUs (AMD EPYC)."]}}